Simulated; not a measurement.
{"formula": "FeSe2", "space_group": "Pnnm", "property": "the elastic constants, and the bulk, shear and Young's moduli", "method": {"name": "small strains, starting from the crystal as relaxed in rVV10", "program": "VASP 6.6.1", "run_in": "rVV10", "as_run": ["VASP strained the relaxed crystal, in rVV10."], "in_general": "The cell is strained slightly along each independent direction, its atoms are relaxed, and the elastic constants are read from the stresses, in the ground state's own method and magnetic order. The moduli are Hill's means for a dense polycrystal at 0 K. They say how a perfect crystal gives at first, and nothing of when it yields or breaks. Our DFT code, VASP or ABINIT gives the forces and stresses, and our own scripts fit the constants to them. Outside our DFT code they also relax the atoms, and they correct VASP's stress for its cutoff."}, "notes": ["VASP strained the relaxed crystal, in rVV10."], "values": {"bulk_modulus_in_GPa": 110, "shear_modulus_in_GPa": 84, "Young's_modulus_in_GPa": 200}, "structure": {"cell": {"a": 4.883, "b": 5.866, "c": 3.643}, "sites": [["Fe", "2a", 0, 0, 0], ["Se", "4g", 0.2182, 0.367, 0]], "relaxed_in": "rVV10", "starting_structure": "a measured one from the Crystallography Open Database"}, "notes_on_the_results": {"notes": ["Elastic constants in GPa (atoms relaxed under strains of about 1%, x along a and y in the plane of a and b): C₁₁ = 200, C₁₂ = 40.8, C₁₃ = 76.7, C₂₂ = 260, C₂₃ = 41.2, C₃₃ = 215, C₄₄ = 65.0, C₅₅ = 91.8, C₆₆ = 98.8.", "A polycrystal, by Hill's mean: bulk modulus 110 GPa, shear modulus 83.6 GPa, Young's modulus 200 GPa, Poisson's ratio 0.20."]}, "run_times": {"this_calculation": ["The learned potential PET-OMat, finite-difference Hessian to precondition DFT's relaxation, 6 runs (6 atoms): 10 to 11 s each on 4 vCPUs (AMD EPYC), summing to 64 s.", "VASP, rVV10 relaxation in a fixed cell for the elastic constants, 6 runs (6 atoms, 3,192 k-points): from 11 min (2 steps) to 18 min (3 steps) on 16 vCPUs, summing to 80 min.", "Together these used 21 vCPU-hours."]}}